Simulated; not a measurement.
{"formula": "Si7C", "space_group": "P-43m", "property": "surface energy and work function", "of": {"face": "(1 1 0)", "terminations": ["Si, with 2 Si at 0.18 Å beneath it as cut", "Si3C, with Si at 1.65 Å beneath it as cut"]}, "method": {"name": "r²SCAN on a slab", "program": "dft", "known_error": "In our r²SCAN tests, work functions were 0.2 eV too low on average and up to 0.7 (37 faces of 16 crystals), and five elements' mean surface energies within 21% of measurement; compounds' are untested."}, "notes": ["The surface stress is rough: in our test on one face of a metal, it went from 0.8 to 1.9 N/m with the mesh and the thickness.", "The cut breaks 7.9 Si–Si (2.32 Å) and 2.6 Si–C (2.01 Å) bonds per nm², for the two new faces together.", "The slab's two sides differ, so its energy and stress are their means, and any pair of numbers is in the order of the terminations.", "The slab is bare and stoichiometric. A learned potential (PET-OMat) chose its cut and starting positions, from which r²SCAN relaxed it, with its middle held. A reconstruction may have been missed, and no other thickness was tried."], "structure": {"cell": {"a": 5.172}, "sites": [["Si", "3c", 0, 0.5, 0.5], ["Si", "4e", 0.2249, 0.2249, 0.2249], ["C", "1a", 0, 0, 0]], "relaxed_in": "r²SCAN", "starting_structure": "an ordered model of a disordered alloy, made by putting other elements into a structure from the Materials Project or the Crystallography Open Database and relaxing it with the learned potential PET-OMat", "slab": {"atoms": 24, "thickness_A": 11.0, "surface_cell": {"a": 5.17, "b": 7.31, "gamma": 90.0}}}, "values": {"mean_surface_energy_J_per_m2": 1.46, "work_function_eV": [4.9, 4.62], "mean_tensile_surface_stress_averaged_over_directions_N_per_m": 0.6, "outer_atoms_move_out_from_slab_middle_A": [{"Si": 0.21}, {"Si": {"least": -0.34, "greatest": 0.32}, "C": -0.48}]}, "ground_state": {"method": "r²SCAN", "program": "dft", "energy_above_hull_meV_per_atom": 261, "magnetic_order": "none"}, "notes_on_the_results": {"notes": ["Another cut of this face gives 1.45 J/m²."]}, "run_times": {"this_property": ["The learned potential PET-OMat, first guess at the structure, which DFT may not use (8 atoms): 11 s on 4 vCPUs (AMD EPYC).", "The learned potential PET-OMat, screening and relaxations of candidate slabs, 4 runs (at most 112 atoms): from 61 s (1 face) to 4.6 min (9 faces) on 16 vCPUs, summing to 7.9 min.", "r²SCAN relaxation in a fixed cell, 6 runs (cell with vacuum): from 17 s (24 atoms, 35 k-points, 7 steps) to 2.0 min (80 atoms, 14 k-points, 8 steps) on 16 vCPUs (AMD EPYC), summing to 5.2 min.", "r²SCAN single point, 9 runs: from 19 s (16 atoms, 858 k-points) to 98 s (80 atoms, 33 k-points, cell with vacuum) on 16 vCPUs (AMD EPYC), summing to 6.3 min.", "r²SCAN single point, 3 runs (8 atoms): from 14 s (1,573 k-points) to 39 s (1,595 k-points) on 4 vCPUs (AMD EPYC), summing to 90 s.", "r²SCAN single point with band energies, 4 runs (cell with vacuum): from 46 s (24 atoms, 121 k-points, bands at 38 k-points) to 77 s (48 atoms, 48 k-points, bands at 14 k-points) on 16 vCPUs (AMD EPYC), summing to 4.3 min.", "Together these used 6.5 vCPU-hours.", "These runs were for 6 cuts of its faces together."]}}